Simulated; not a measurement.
{"formula": "YNpGe2O8", "space_group": "I-4m2", "property": "relaxed structure and formation energy", "method": {"name": "r²SCAN", "program": "dft", "known_error": "On compounds of Pa to Cm in our tests, with or without rVV10, it missed over 50 measured formation enthalpies by 0.07 to 0.08 eV per atom and 147 volumes by 2.2% on average."}, "notes": ["A learned potential took the relaxation's first steps, and DFT finished it. No distortion of lower symmetry was looked for, except any that an order of spins or orbitals brings, so the crystal may be unstable against one.", "The values with spin–orbit coupling rest on a further run, with no atom moved and the spins started along c. All the others leave it out. With Pa to Cm we haven't tested the coupling's effect on the formation energy against measurement, and it can differ much between functionals and between programs.", "The hull is built from a list of measured and predicted phases of these elements, in the same method. Most of those were relaxed by a learned potential and then loosely by DFT, which in a few left the potential's cell as it was.", "In our tests the cohesive energies of 22 transition metals missed by 0.4 eV per atom on average, and a compound carries its elements' errors in proportion.", "In our tests the cohesive energies of Th to Cm missed by up to 1 eV per atom.", "A label such as Ge1 counts that element's sites, in the structure's order.", "Our list of phases has no other structure of this formula, so none was compared.", "A partly filled 5f shell has several states in r²SCAN, and a calculation can end in one that is up to 0.1 eV per atom above the lowest, with another gap and another ranking of the magnetic orders.", "The moments on neptunium are the spins alone, without the orbital moment, which opposes the spin and is usually as large or larger. The real moments on neptunium, and their order, may be quite different, or they may vanish.", "Neptunium has no stable isotope, so this crystal is radioactive.", "With spin–orbit coupling a gap in r²SCAN is usually too narrow, so it needn't be nearer the real one than the gap without.", "r²SCAN can choose the wrong magnetic order, or give one to a crystal that really has none."], "caution": "Some of these results are doubtful; see the notes after them.", "values": {"formation_energy_eV_per_atom": -2.677, "energy_above_hull_meV_per_atom": 52, "cohesive_energy_eV_per_atom": 5.92, "band_gap_eV": 0.71, "gap_is_direct": false, "least_direct_gap_eV": 0.72, "density_g_per_cm3": 6.4, "volume_Å3_per_atom": 12.96, "magnetic_order": "ferromagnetic", "kind_of_order_is_decided_in_this_method": false, "net_moment_μB_per_formula_unit": 2.0, "formation_energy_with_spin_orbit_eV_per_atom": -2.689, "band_gap_with_spin_orbit_eV": 0.47, "dimensions_of_bonding": 3, "is_polar": false, "nearest_neighbours_Å": {"Ge–O": 1.75, "Np–O": 2.21, "Y–O": 2.25}, "neighbours": {"Y": "8 O (4 at 2.25 and 4 at 2.44 Å)", "Np": "8 O (4 at 2.21 and 4 at 2.37 Å)", "Ge1": "4 O at 1.75 Å [GeO₄ tetrahedron, angles 98 to 116°]", "Ge2": "4 O at 1.75 Å [GeO₄ tetrahedron, angles 94 to 118°]", "O1": "1 Ge at 1.75 Å, 1 Np at 2.21 Å and 1 Y at 2.44 Å", "O2": "1 Ge at 1.75 Å, 1 Y at 2.25 Å and 1 Np at 2.37 Å"}, "shortest_distances_of_other_pairs_Å": {"Y–Ge": 3.2, "Np–Ge": 3.2, "Y–Np": 3.83, "Ge–Ge": 3.83}, "lowest_mixture_of_other_formulas": [{"formula": "Y2Ge2O7", "space_group": "Fd-3m", "share_of_atoms": 0.458, "formation_energy_eV_per_atom": -2.854, "structure_is_from": "the Materials Project"}, {"formula": "Np2O5", "space_group": "C2/c", "share_of_atoms": 0.292, "formation_energy_eV_per_atom": -3.315, "structure_is_from": "the Materials Project"}, {"formula": "GeO2", "space_group": "P4_2/mnm", "share_of_atoms": 0.25, "formation_energy_eV_per_atom": -1.818, "structure_is_from": "the Materials Project"}], "energy_above_that_mixture_meV_per_atom": 52}, "structure": {"cell": {"a": 6.97, "c": 6.401}, "sites": [["Y", "2a", 0, 0, 0], ["Np", "2c", 0, 0.5, 0.25], ["Ge", "2b", 0, 0, 0.5], ["Ge", "2d", 0, 0.5, 0.75], ["O", "8i", 0.1899, 0, 0.6799], ["O", "8i", 0.3172, 0, 0.0629]], "relaxed_in": "r²SCAN", "before_relaxation": {"source": "a calculated one from the Alexandria database", "space_group": "I-4m2", "cell": {"a": 7.041, "c": 6.464}, "sites": [["Y", "2a", 0, 0, 0], ["Np", "2c", 0, 0.5, 0.25], ["Ge", "2b", 0, 0, 0.5], ["Ge", "2d", 0, 0.5, 0.75], ["O", "8i", 0.1901, 0, 0.6806], ["O", "8i", 0.3183, 0, 0.0611]]}}, "notes_on_the_results": {"notes": ["Through its 8 O, Y shares edges with 4 Np and 2 Ge, and corners with 4 Ge. Through its 8 O, Np shares edges with 4 Y and 2 Ge, and corners with 4 Ge. Through its 4 O, Ge1 shares edges with 2 Y, and corners with 4 Np. Through its 4 O, Ge2 shares edges with 2 Np, and corners with 4 Y.", "The formation energy is relative to hcp Y (ferromagnetic in r²SCAN, unlike the real metal; the moments lower that metal by about 40 meV per Y atom), α-Np, diamond Ge and O₂ molecules.", "The magnetic order is undecided, since the lowest states are too close to rank with confidence.", "The gap depends on the order: in r²SCAN and on the same k-points, another state, with opposed spins and no net moment, has a gap that is 0.23 eV wider.", "The band gap is indirect, from the zone-boundary point k = (0.5, 0.5, 0.5) to the zone-boundary point k = (0.5, 0.5, 0). Both edges of the gap belong to the majority spin. The least direct gap within one spin lies at the zone-boundary point k = (0.5, 0.5, 0). r²SCAN puts the filled 5f levels of neptunium too high and the empty ones too low, so the real gap may be much wider than r²SCAN's, as it was by 1.5 to 2 eV in our tests of three dioxides. Here k is in the reciprocal axes of the conventional cell.", "Spin–orbit coupling changes the gap by at most a third, and on average narrows the direct gaps by under a third of the least one, so the bands are taken not to be inverted by it."]}, "run_times": {"relaxation_and_ground_state": ["The learned potential PET-OMat, first guess at the structure, which DFT may not use (12 atoms): 13 s on 4 vCPUs (AMD EPYC).", "r²SCAN single point, 8 runs: from 12 s (12 atoms, 5×5×5 k-mesh, light settings) to 95 s (24 atoms, 54 k-points, spin-polarised, light settings) on 4 vCPUs (Intel Xeon), summing to 6.1 min.", "r²SCAN single point, 10 runs (spin-polarised): from 15 s (12 atoms, 4×4×4 k-mesh) to 2.4 min (24 atoms, 108 k-points, light settings) on 16 vCPUs (Intel Xeon), summing to 11 min.", "r²SCAN relaxation (12 atoms, 5×5×5 k-mesh, spin-polarised, 6 steps): 30 s on 16 vCPUs (Intel Xeon).", "r²SCAN single point with band energies (12 atoms, 256 k-points, bands at 97 k-points, spin-polarised): 20 s on 16 vCPUs (Intel Xeon).", "r²SCAN single point with band energies, 3 runs (12 atoms, spin-polarised): from 46 s (72 k-points, bands at 15 k-points) to 94 s (256 k-points, bands at 27 k-points) on 4 vCPUs (Intel Xeon), summing to 3.8 min.", "r²SCAN+SOC single point with band energies, 2 runs (12 atoms, 72 k-points): 35 s (bands at 15 k-points) and 2.9 min (with a search for the band edges over many further k-points) on 16 vCPUs (Intel Xeon).", "Together these used 4.8 vCPU-hours."]}}